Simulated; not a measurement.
{"formula": "Ba5SnBi2", "space_group": "Pnma", "property": "Bader charges", "method": {"name": "r²SCAN+rVV10, with Bader's analysis of the density", "program": "our DFT code", "known_error": "In our tests on over 100 crystals, our DFT code's and VASP's mean charges of an element differed by 0.01 e in the median, and by about 0.3 e at most, in perchlorates, where our DFT code's match a calculation with all the electrons."}, "notes": ["Sites are numbered by element in the order of the structure's list, and are given only where an element's atoms differ by 0.05 e or more.", "A Bader charge is not an oxidation state: in a salt it's usually smaller, and in an alloy it also counts how the atoms share the space.", "Our own script averages the atoms' charges, and gives any maximum of the density on a bond between two like atoms of a non-metal or metalloid to those atoms.", "The values leave out spin–orbit coupling.", "The remaining notes are on the crystal's structure and ground state.", "Without spin–orbit coupling, the gap in r²SCAN+rVV10 of a compound of Pb, Bi or Po can be far wider than the real one, as it is in PbTe and Bi₂Te₃.", "With spin–orbit coupling a gap in r²SCAN+rVV10 is usually too narrow, so it needn't be nearer the real one than the gap without."], "caution": "The crystal's structure or ground state is in some doubt; see the notes after the results.", "values": {"mean_charges_e": {"Ba": 1.16, "Sn": -2.07, "Bi": -1.87}, "charges_of_unlike_sites_e": {"Ba1": 1.14, "Ba2": 1.23, "Ba3": 1.19, "Ba4": 1.13}, "mean_basin_volumes_Å3": {"Ba": 33.7, "Sn": 58.6, "Bi": 61.9}}, "structure": {"cell": {"a": 14.362, "b": 10.74, "c": 9.093}, "sites": [["Ba", "4c", 0.0015, 0.25, 0.0479], ["Ba", "4c", 0.2215, 0.25, 0.3196], ["Ba", "4c", 0.2969, 0.25, 0.8409], ["Ba", "8d", 0.0805, 0.0284, 0.6837], ["Sn", "4c", 0.4883, 0.25, 0.0598], ["Bi", "8d", 0.1688, 0.506, 0.0588]], "relaxed_in": "r²SCAN+rVV10", "starting_structure": "a guess, made by putting other elements into another crystal's structure, and relaxing or resizing it with learned potentials"}, "ground_state": {"method": "r²SCAN+rVV10", "program": "our DFT code", "energy_above_hull_meV_per_atom": 9, "magnetic_order": "none"}, "notes_on_the_results": {"notes": ["The remaining notes are on the crystal's structure and ground state.", "The ground state's band edges weren't searched for again with spin–orbit coupling, so its gap with that may be too wide."]}, "run_times": {"this_property": ["Our DFT code, r²SCAN+rVV10 single point with Bader charges (32 atoms, 36 k-points): 52 s on 16 vCPUs (AMD EPYC)."]}}